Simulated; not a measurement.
{"formula": "InGaO3", "space_group": "P6_3/mmc", "property": "the gap and the moments in a hybrid functional", "method": {"name": "a hybrid functional, starting from the crystal as relaxed in r²SCAN", "program": "dft", "settings": {"hybrid": "r2SCANh"}, "run_in": "r²SCANh", "as_run": ["The DFT code calculated the crystal as relaxed in r²SCAN, with no atom moved, in r²SCANh, which has 10% exact exchange at every range, with the rest of exchange and correlation from r²SCAN."], "in_general": "Bands and any moments are made self-consistent in the hybrid from the ground state's magnetic order, with atoms held and without spin–orbit coupling. The less a crystal screens, the more exact exchange it needs. In our tests against 125 nonmagnetic solids' measured gaps, HSE06 was mostly nearer where PBE0 gave under 5 eV, which averaged 0.5 too wide. PBE0 was nearer above. Beyond 6.5 eV both fell short. The DFT code gives the levels and the moments, and our own scripts find the band edges among them."}, "notes": ["The DFT code calculated the crystal as relaxed in r²SCAN, with no atom moved, in r²SCANh, which has 10% exact exchange at every range, with the rest of exchange and correlation from r²SCAN."], "values": {"band_gap_by_r²SCANh_in_eV": 3.07}, "structure": {"cell": {"a": 3.321, "c": 12.045}, "sites": [["In", "2a", 0, 0, 0], ["Ga", "2c", "1/3", "2/3", 0.25], ["O", "2b", 0, 0, 0.25], ["O", "4f", "1/3", "2/3", 0.0875]], "relaxed_in": "r²SCAN", "starting_structure": "a measured one from the Crystallography Open Database"}, "notes_on_the_results": {"notes": ["Band gap (r²SCANh): 3.07 eV, indirect, from a point near k = (0.25, 0, 0) to Γ. The least direct gap is 3.30 eV, at Γ. r²SCAN's own gap is 2.22 eV, and its least direct gap is 2.46 eV. Here k is in the reciprocal axes of the conventional cell."]}, "run_times": {"this_calculation": ["r²SCANh single point with band energies (10 atoms, 98 k-points, bands at 5 k-points): 24 s on 16 vCPUs (AMD EPYC)."]}}